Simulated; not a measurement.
{"formula": "Fe4ZnGaC2", "space_group": "P-6m2", "property": "plasma frequency and Fermi velocity", "method": {"name": "r²SCAN", "program": "The DFT code and BoltzTraP2 26.3.1", "known_error": "In our tests on 28 metals, its plasma frequencies missed the measured ones by 13% in the median and were mostly too high, most of all in the magnets Fe and FeSn, at 1.7 and 2.6 times the measured."}, "notes": ["BoltzTraP2 interpolated the bands from 765 irreducible k-points. The sums over the Fermi surface are at 300 K, without spin–orbit coupling. The plasma frequency is Drude's, unscreened. All electrons are taken to have one mean free path λ, which isn't calculated. Correlations that make electrons heavier are left out.", "These are the figures of the magnetic order that is given, and can change much with that order.", "The remaining notes are on the crystal's structure and ground state.", "r²SCAN puts the magnetic metals Cr, Fe and Co too low in energy beside many of their compounds, so one that has been made can seem unstable, most of all where that element is among its competing phases.", "r²SCAN can give a metal moments that are too large, or that the real one lacks, and can choose the wrong order."], "structure": {"cell": {"a": 2.814, "c": 12.256}, "sites": [["Fe", "2g", 0, 0, 0.3368], ["Fe", "2h", "1/3", "2/3", 0.1703], ["Zn", "1a", 0, 0, 0], ["Ga", "1d", "1/3", "2/3", 0.5], ["C", "2i", "2/3", "1/3", 0.2503]], "relaxed_in": "r²SCAN", "starting_structure": "a calculated one from the Open Quantum Materials Database"}, "values": {"plasma_frequency_eV": 2.32, "rms_fermi_velocity_1e5_m_per_s": 3.74, "resistivity_times_mean_free_path_1e-16_ohm_m2": 34.3, "lowest_plasma_frequency_eV": 0.68, "highest_plasma_frequency_eV": 2.81, "resistivity_times_mean_free_path_along_best_axis_1e-16_ohm_m2": 23.5, "resistivity_times_mean_free_path_along_worst_axis_1e-16_ohm_m2": 450}, "ground_state": {"method": "r²SCAN", "program": "dft", "energy_above_hull_meV_per_atom": 191, "magnetic_order": "antiferromagnetic"}, "notes_on_the_results": {"notes": ["The plasma frequency is 2.81 eV in the ab plane and 0.68 along c, with a root mean square of 2.32. On their own k-mesh, these sums have 0.16 states per eV and atom at the Fermi level.", "The resistivity times λ is 23.5 × 10⁻¹⁶ Ω m² in the ab plane and 450 along c, with a harmonic mean of 34.3."]}, "run_times": {"this_property": ["r²SCAN single point with band energies, 5 runs (8 atoms, 1,296 k-points, spin-polarised): from 31 s (bands at 320 k-points) to 83 s (bands at 312 k-points) on 16 vCPUs (Intel Xeon), summing to 5.0 min.", "BoltzTraP2, band interpolation and Boltzmann transport, 3 runs (8 atoms, 6 bands): from 4 s (312 irreducible k-points) to 6 s (765 irreducible k-points) on 4 vCPUs (Intel Xeon), summing to 15 s.", "Together these used 80 vCPU-minutes."]}}